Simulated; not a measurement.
{"formula": "YbSb2S4", "space_group": "Pnma", "property": "Bader charges", "method": {"name": "r²SCAN, with Bader's analysis of the density", "program": "our DFT code", "known_error": "In our tests on over 100 crystals, our DFT code's and VASP's mean charges of an element differed by 0.01 e in the median, and by about 0.3 e at most, in perchlorates, where our DFT code's match a calculation with all the electrons."}, "notes": ["Sites are numbered by element in the order of the structure's list, and are given only where an element's atoms differ by 0.05 e or more.", "A Bader charge is not an oxidation state: in a salt it's usually smaller, and in an alloy it also counts how the atoms share the space.", "Our own script averages the atoms' charges, and gives any maximum of the density on a bond between two like atoms of a non-metal or metalloid to those atoms.", "Electrons between the atoms, as in an electride, count as an atom's unless the density has a maximum there.", "The values leave out spin–orbit coupling.", "The remaining notes are on the crystal's structure and ground state.", "r²SCAN binds trivalent Yb too weakly, by about 0.6 eV for each Yb atom beyond its usual error, and divalent YbCl₂ by 0.4, in our tests against measurement. It also puts Yb's filled 4f levels too high, which narrows the gap of a compound of divalent Yb or closes it."], "caution": "The crystal's structure or ground state is in some doubt; see the notes after the results.", "values": {"mean_charges_e": {"Yb": 1.75, "Sb": 1.14, "S": -1.01}, "charges_of_unlike_sites_e": {"Sb1": 1.03, "Sb2": 1.24, "S1": -1.07, "S2": -1.06, "S3": -1.01, "S4": -0.88}, "mean_basin_volumes_Å3": {"Yb": 15.2, "Sb": 23.7, "S": 26.7}}, "structure": {"cell": {"a": 12.37, "b": 3.718, "c": 14.744}, "sites": [["Yb", "4c", 0.224, 0.25, 0.1492], ["Sb", "4c", 0.3588, 0.25, 0.4447], ["Sb", "4c", 0.4498, 0.25, 0.8748], ["S", "4c", 0.1838, 0.25, 0.5267], ["S", "4c", 0.2785, 0.25, 0.7909], ["S", "4c", 0.4366, 0.25, 0.5959], ["S", "4c", 0.4564, 0.25, 0.2116]], "relaxed_in": "r²SCAN", "starting_structure": "a calculated one from the Materials Project"}, "ground_state": {"method": "r²SCAN", "program": "our DFT code", "energy_above_hull_meV_per_atom": 64, "magnetic_order": "antiferromagnetic", "kind_of_order_is_decided_in_this_method": false}, "notes_on_the_results": {"notes": ["The remaining notes are on the crystal's structure and ground state.", "The crystal's relaxation moved far from the starting structure.", "The magnetic order is undecided, since the lowest states are too close to rank with confidence. Only some starts reach its moments, and DFT often gives such a metal moments that the real one lacks, so this one's may not be real.", "With an open 4f shell on Yb, the crystal may really have a gap: in our tests r²SCAN left none in NaYbS₂, to which HSE06 gave 2.2 eV."]}, "run_times": {"this_property": ["Our DFT code, r²SCAN single point with Bader charges (28 atoms, 162 k-points, spin-polarised): 7.2 min on 16 vCPUs (AMD EPYC)."]}}